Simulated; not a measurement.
{"formula": "Ag2In6Sn", "space_group": "C2/m", "property": "Mössbauer parameters", "of": {"nucleus": "119Sn"}, "method": {"name": "r²SCAN", "program": "dft", "known_error": "In our tests its isomer shifts missed 27 measured ones by 0.12 mm/s on average, and its splittings were typically a quarter off, and too large for tin(II)."}, "notes": ["The parameters are for atoms at rest. Velocities are for the γ ray of 23.87 keV. The splitting has the sign of eQVzz, for the excited level's tabulated quadrupole moment Q of −132 mb (Stone, IAEA, INDC(NDS)-0833, 2021).", "The isomer shift is against CaSnO₃ or SnO₂, from the density at the nucleus by a straight line that is fitted to the measured shifts of 27 sites. How well it ranks similar crystals hasn't been tested.", "Spin–orbit coupling is left out, which can move the gradients at and beside In and Sn. In our tests it moved some heavy elements' by next to nothing, and Bi's in Bi₂Se₃ by over half.", "The remaining notes are on the crystal's structure and ground state.", "r²SCAN puts grey tin, the reference for Sn, about 0.1 eV per atom too far below white tin, the metal (against the real difference in Mehl et al., arXiv:2010.07168). So a metal's formation energy can be about 0.1 eV too high for each Sn atom, as our fit to measured intermetallics also finds, with a wide scatter. That changes its energy above the hull only where elemental Sn is a competing phase."], "values": {"sites": {"Sn": {"isomer_shift_mm_per_s": 2.38, "quadrupole_splitting_mm_per_s": -0.84, "Vzz_1e21_V_per_m2": 10.0, "asymmetry": 0.33, "Vzz_axis": "at 82° to its shortest bond (to In)"}}}, "structure": {"cell": {"a": 8.752, "b": 4.587, "c": 11.855, "beta": 103.25}, "sites": [["Ag", "4i", 0.503, 0, 0.3719], ["In", "4i", 0.1312, 0, 0.2727], ["In", "4i", 0.1644, 0, 0.5768], ["In", "4i", 0.3727, 0, 0.1196], ["Sn", "2a", 0, 0, 0]], "relaxed_in": "r²SCAN", "starting_structure": "a calculated one from the Alexandria database"}, "ground_state": {"method": "r²SCAN", "program": "dft", "energy_above_hull_meV_per_atom": 68, "magnetic_order": "none"}, "notes_on_the_results": {"notes": ["By Löwdin's projections, Sn's valence shell holds 1.40 s and 2.60 p electrons, of which the p orbital along the axis of Vzz holds 0.79 electrons, and the two across it 0.91 each on average. These counts move charge from anions to cations, so they compare only between sites with like neighbours, and to about 0.03 electron. In our tests an imbalance of under 0.2 electron followed the gradient poorly. In a few test crystals an s electron was worth about +3.6 mm/s of shift, and a p electron −0.4."]}, "run_times": {"this_property": ["r²SCAN single point with electric field gradients, 2 runs (9 atoms): 22 s (864 k-points) and 37 s (1,875 k-points) on 16 vCPUs (AMD EPYC).", "r²SCAN single point (9 atoms, 405 k-points): 16 s on 16 vCPUs (AMD EPYC).", "Together these used 20 vCPU-minutes."]}}